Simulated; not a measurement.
{"formula": "Tl2CaCdF6", "space_group": "P4/mmm", "property": "Bader charges", "method": {"name": "r²SCAN, with Bader's analysis of the density", "program": "our DFT code", "known_error": "In our tests on over 100 crystals, our DFT code's and VASP's mean charges of an element differed by 0.01 e in the median, and by about 0.3 e at most, in perchlorates, where our DFT code's match a calculation with all the electrons."}, "notes": ["A Bader charge is not an oxidation state: in a salt it's usually smaller, and in an alloy it also counts how the atoms share the space.", "Our own script averages the atoms' charges, and gives any maximum of the density on a bond between two like atoms of a non-metal or metalloid to those atoms.", "The values leave out spin–orbit coupling.", "The remaining notes are on the crystal's structure and ground state.", "Without spin–orbit coupling, the gap in r²SCAN of a halide of Tl or Pb is typically about 10% too narrow.", "With spin–orbit coupling a gap in r²SCAN is usually too narrow, so it needn't be nearer the real one than the gap without."], "structure": {"cell": {"a": 4.43, "c": 8.839}, "sites": [["Tl", "2g", 0, 0, 0.2555], ["Ca", "1c", 0.5, 0.5, 0], ["Cd", "1d", 0.5, 0.5, 0.5], ["F", "2e", 0, 0.5, 0.5], ["F", "2f", 0, 0.5, 0], ["F", "2h", 0.5, 0.5, 0.2519]], "relaxed_in": "r²SCAN", "starting_structure": "a calculated one from the Alexandria database"}, "values": {"mean_charges_e": {"Tl": 0.88, "Ca": 1.66, "Cd": 1.49, "F": -0.82}, "mean_basin_volumes_Å3": {"Tl": 29.0, "Ca": 11.1, "Cd": 13.5, "F": 15.1}}, "ground_state": {"method": "r²SCAN", "program": "our DFT code", "energy_above_hull_meV_per_atom": 25, "magnetic_order": "none"}, "run_times": {"this_property": ["Our DFT code, r²SCAN single point with Bader charges (10 atoms, 216 k-points): 17 s on 4 vCPUs (Intel Xeon)."]}}